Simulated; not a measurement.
{"step": "AlF* + H* → Al* + HF*", "face": "Ni₂Al₃(10-11)", "about": "Part of a network of reactions for the thermal atomic layer deposition of Ni2Al3 on itself. The slab was cut from the crystal at rev-vdW-DF2's lattice (a = 4.023, c = 4.895 Å), and is 8.5 Å thick, with its lowest 56% of atoms held and Al outermost. In rev-vdW-DF2 it had the lowest surface energy of 27 endings of 9 low-index faces that aren't polar, each in its smallest cell, at chemical potentials midway between those of the film's equilibria with its two neighbouring solids. In rev-vdW-DF2's tests of this slab with Cl, CO and an adatom, a finer k-mesh than the energies' moved an energy of adsorption by up to 0.01 eV (0.9%), a wider cell (where the site was the same) by 0.01 eV (0.9%), and more held layers by 0.04 eV (2.9%), where the percentages are of those energies' mean size.", "method": "Plane-wave PAW DFT in our DFT code. rev-vdW-DF2 made the structures and vibrations, from starts that learned potentials proposed, and r²SCAN+rVV10, optB88-vdW and RPBE are single points on those structures. optB88-vdW is close kin to rev-vdW-DF2, so their agreement shows little, and RPBE has no dispersion, so it binds large fragments too weakly. A star marks what is adsorbed. Each fragment is alone in its cell on a clean face, where a film that grows is crowded and rough. Energies are electronic, with no zero-point energy unless they say so. The slab is Al60Ni30, with its lowest 50 atoms held, in a cell of 1.21 nm² by 25 Å, with a dipole correction. Its k-mesh is 2×2 shifted for structures and 3×3 for energies, which are extrapolated from a Gaussian smearing of 0.2 eV. Each energy had a search for lower electronic states. rev-vdW-DF2's also tested for a magnet, and the other methods have spin only where it found one. Wavenumbers are with the slab held still, so by the reduced mass the stretch of a bond to one of its atoms is too low, by up to about half where that atom is much the lighter. Reactants and products are each at their lowest found, and apart, from runs that aren't among those timed here. Atoms count as bonded within 1.22 times the sum of their covalent radii plus 0.1 Å, and hollows of different stacking aren't told apart.", "search": "The learned potential PET-MAD began 36 scans and 80 guesses with the bonds half made, and refined the lowest. Another learned potential climbed from 32 copies of the lowest tops. DFT tried 2 of the lowest paths, and a lower one may exist. Moves between sites and conformers are taken to be faster than the step. One calculator jumped between all these structures, which is the likely cause of any warning on its trajectory's energy.", "known_errors": ["Against 15 barriers of small molecules on Ru, Rh, Ir and NiAl, derived from measurements (three are those of functionals that match molecular beams, one of them RPBE), the mean absolute error was 0.41 eV (46% of the mean size) in rev-vdW-DF2, 0.50 (55%) in r²SCAN+rVV10, 0.35 (39%) in optB88-vdW and 0.16 (18%) in RPBE. On average rev-vdW-DF2 put the 7 from the gas 0.56 eV (77%) too low, the 5 splittings on the surface 0.29 eV (31%) too low and the 3 recombinations 0.28 eV (22%) too high. In rev-vdW-DF2, 29 differences between them of over 0.2 eV (0.87 on average) were 58% off, and 86% had the right sign. So rev-vdW-DF2 missed our pass mark (0.2 eV and 25%, with differences under 50% off and 85% right in sign). RPBE met it. Trends between faces are barely tested. No measured case had a halogen, a precursor or a large ligand, or was on Mo or a silicide.", "In all 26 whole reactions that were checked against tabulated enthalpies (of metal halides, carbonyls and RuO₄), all four methods put the way from the gaseous precursor to the film too far uphill, by a mean 1.6 to 1.9 eV a molecule (47% to 57% of the mean size). Their spread doesn't show this error, and how it's shared among the steps is unknown.", "A random 162 steps were searched again on PET-MAD alone, about three times as hard and from another seed. In rev-vdW-DF2 its top was over 0.1 eV lower (about 14% of a typical barrier) in 24, and that much higher in 11. Only 10 of the lower ones were converged saddles that lead to the products, and those were at most 0.5 eV lower.", "As a test of the program alone, VASP made r²SCAN+rVV10 single points on the same structures for 1099 steps of smaller fragments without spin. Its barriers differed from our DFT code's by a mean 0.004 eV (0.6% of their mean size), and by at most 0.03."], "outcome": "The top is a saddle that was converged on DFT's forces, with a negative curvature along its mode. DFT relaxations from its two sides gave the structures before and after it. Those could stop at 0.05 eV/Å, so either may be a shelf and no true minimum.", "top_above_the_reactants_eV": {"rev-vdW-DF2": 2.59, "r²SCAN+rVV10": 2.84, "optB88-vdW": 2.7, "RPBE": 2.79, "range": "0.25 eV, 9% of their mean size (0.25 eV without RPBE)"}, "reaction_energy_eV": {"rev-vdW-DF2": 1.93, "r²SCAN+rVV10": 1.99, "optB88-vdW": 2.07, "RPBE": 2.03, "range": "0.14 eV, 7% of their mean size (0.14 eV without RPBE)", "signs": "agree"}, "rates": {"about": "By transition-state theory, at kT/h over the highest in free energy of the top and the two sides, with no tunnelling, diffusion or count of equivalent paths. Where two fragments meet, a constant is per site, and is to be multiplied by both coverages. The adsorbate's atoms vibrate harmonically on a rigid slab, with imaginary modes and those under 50 cm⁻¹ raised to that, which understates the entropy of what is loosely bound.", "°C": [200, 300, 400], "forward": {"rev-vdW-DF2_zero_point_change_to_the_top_eV": -0.07, "rev-vdW-DF2_prefactor_over_the_top_at_300_°C_per_s": "3.9e+12", "log10_rate_constant_per_s": {"rev-vdW-DF2": [-14.3, -9.6, -6.2], "r²SCAN+rVV10": [-16.9, -11.7, -8.1], "optB88-vdW": [-15.4, -10.5, -7.0], "RPBE": [-16.3, -11.3, -7.7], "range": [2.6, 2.1, 1.9], "range_without_RPBE": [2.6, 2.1, 1.9]}}, "backward": {"rev-vdW-DF2_zero_point_change_to_the_top_eV": -0.11, "rev-vdW-DF2_prefactor_over_the_top_at_300_°C_per_s": "2.5e+12", "log10_rate_constant_per_s": {"rev-vdW-DF2": [6.6, 7.6, 8.3], "r²SCAN+rVV10": [4.5, 5.9, 6.9], "optB88-vdW": [6.9, 7.9, 8.5], "RPBE": [5.5, 6.7, 7.6], "range": [2.4, 2.0, 1.6], "range_without_RPBE": [2.4, 2.0, 1.6]}}}, "in_rev-vdW-DF2": {"apart": {"AlF*": "Al to 4 Al", "H*": "H to 1 Al", "Al*": "Al to 4 Al", "HF*": "F to 1 Al"}, "along_the_path": {"before": {"eV_against_the_top_on_the_structures_mesh": -2.04, "parting_Al1–F2_Å": 1.9, "forming_F2–H3_Å": 3.15, "bonded": "Al to 4 Al; F to 1 Al; H to 1 Al"}, "top": {"eV_against_the_top_on_the_structures_mesh": 0.0, "parting_Al1–F2_Å": 2.81, "forming_F2–H3_Å": 1.11, "bonded": "Al to 4 Al; F to 1 Al"}, "after": {"eV_against_the_top_on_the_structures_mesh": -0.63, "parting_Al1–F2_Å": 3.79, "forming_F2–H3_Å": 1.0, "bonded": "Al to 4 Al; F to 1 Al"}}, "at_the_top": {"bonds_to_the_slab_Å": {"Al1–Al(s)": [2.64, 2.65, 2.67, 2.96], "F2–Al(s)": [2.09]}, "own_bonds_Å": {"F2–H3": 1.11}, "bader_charge_e": -0.43, "bader_charges_e": {"Al1": 0.12, "F2": -0.81, "H3": 0.26}, "work_function_eV": {"clean": 3.87, "with_it": 4.21}, "largest_move_of_a_slab_atom_Å": 0.38, "wavenumbers_cm-1": "536i 99 147 189 191 203 423 527 1111", "structure_Å": "Al1 0.00 0.00 1.92; F2 -1.22 -2.53 2.08; H3 -0.70 -3.44 1.72; Al(s) -1.23 -1.96 0.07; Al(s) -1.89 0.74 0.21; Al(s) 1.55 -1.27 0.20; Al(s) 0.97 1.65 0.05"}}, "run_times": ["a search for a fragment's poses with the learned potential PET-MAD (92 atoms): 109 s on 16 vCPUs (Intel Xeon).", "a search for a step's saddles with the learned potential PET-MAD (93 atoms): 3,937 s on 16 vCPUs (AMD EPYC).", "rev-vdW-DF2 search for a saddle and its ends in our DFT code, with the learned potential PET-MAD choosing the steps, 2 runs (93 atoms): 785 to 3,133 s each on 16 vCPUs (AMD EPYC, Intel Xeon).", "rev-vdW-DF2 relaxation of a slab in our DFT code (90 atoms): 31 s on 16 vCPUs (AMD EPYC).", "rev-vdW-DF2 single point on a slab in our DFT code, with a search for lower electronic states, 3 runs (90 to 93 atoms): 43 to 650 s each on 16 vCPUs (Intel Xeon).", "r²SCAN+rVV10 single point on a slab in our DFT code, with a search for lower electronic states, 2 runs (90 to 93 atoms): 135 to 167 s each on 16 vCPUs (AMD EPYC, Intel Xeon).", "optB88-vdW single point on a slab in our DFT code, with a search for lower electronic states, 2 runs (90 to 93 atoms): 32 to 36 s each on 16 vCPUs (AMD EPYC).", "RPBE single point on a slab in our DFT code, with a search for lower electronic states, 2 runs (90 to 93 atoms): 42 s each on 16 vCPUs (AMD EPYC, Intel Xeon).", "searches for saddles and their ends with a learned potential, and not DFT (93 atoms): 20 s on one shared H100.", "rev-vdW-DF2 force constants of an adsorbate by finite differences in our DFT code (93 atoms): 190 s on 16 vCPUs (AMD EPYC)."]}